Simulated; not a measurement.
{"material": "HfNi₂Ga on ZnO(0001)", "family": "contacts to zinc oxide and gallium oxide", "design": {"semiconductor": "ZnO", "face": "(0001)", "contact": "HfNi2Ga"}, "name": "HfNi₂Ga on ZnO(0001)", "semiconductor": "ZnO", "semiconductor_face": "(0001)", "contact": "HfNi2Ga", "contact_structure": "relaxed from COD 1523077", "contact_space_group": "Fm-3m", "spin": "none, so any magnetic order is left out", "terminating_element": null, "segregated_element": null, "method": "Periodic cells of alternating semiconductor and contact, each with two interfaces and its own orientation of the contact, which takes the strain. The learned potential PET-MAD chose each cell's endings and arrangement. Our DFT code then relaxed all but the semiconductor's middle in r²SCAN (PAW, 480 eV). A barrier joins r²SCAN's Fermi level to the bulk's HSE06 band edges through the electrostatic potential in that middle, with spin–orbit coupling in the valence edge. It is the named face's, and the interface energy is the mean of that face's and the opposite one's. The interface energy is against the bulk semiconductor and the strained contact, whose strain energy is the learned potential's, at the chemical potentials given, which are in the middle of any range that is left free, and against the pure element for any added atoms. That with no reservoir has each cell at the potentials that favour it least, of those that the two crystals allow. A relaxation has settled once its forces are under 0.12 eV/Å and the next step promises under 0.03 eV, or once they are under 0.35 eV/Å and two steps have gained under 0.03 eV.", "check_against_measurements": {"summary": "This method failed its comparison with measurements on such contacts. Against published electron barriers of 28 contacts on ZnO and β-Ga₂O₃, it was 0.57 eV off (root mean square), and 0.28 eV too low on average. The difference between two contacts was 0.75 eV off, which is worse than the 0.25 eV of predicting none, as it makes barriers vary with the metal far more than measured ones do. Compounds and interface energies are unchecked. That comparison came before the search was made to favour stoichiometric faces, and a rerun of most of its cases was still worse than predicting none. The calculated gaps of ZnO and β-Ga₂O₃ are only 2.50 and 4.19 eV, against a measured 3.35 (as quoted in Allen's thesis, University of Canterbury, 2008) and 4.88 (as quoted by Mock et al., Physical Review B 96, 245205, 2017), so hole barriers are probably too low. So these values are this method's, and aren't known to be a real contact's.", "properties": {}}, "notes": ["on this polar face the barrier is rough, as the potential's slope in the semiconductor's middle is followed in a straight line to the face", "every interface is clean and at 0 K; the search lets the outer 3 to 4 Å of each crystal mix, which for a reactive metal can take up most or all of the contact, as that may be only 11 Å thick", "the search is short and can miss the lowest arrangement, and the barriers have no image lowering or band bending", "the k-mesh is shifted to leave out the zone's centre, so states at a band's very edge aren't sampled; a negative barrier means that the Fermi level lies in the band, and its size is rough", "VASP supplied the band edges' small steps from the k-mesh to the true extrema, and the spin–orbit shift", "in choosing the cells, any more or less O than a stoichiometric face has was priced at whichever end of the semiconductor's range of chemical potentials favours it least", "the search could add or remove outer atoms, so the element that meets the contact needn't be the one that usually ends this face"], "caution": "Some of these results are doubtful; see the notes after them.", "electron_barrier_eV": -0.91, "hole_barrier_eV": 3.41, "hse06_band_gap_eV": 2.5, "interface_energy_J_per_m2": -1.45, "interface_energy_with_no_reservoir_J_per_m2": 0.88, "values_are": "means over the cells", "cells_without_a_result": 0, "barrier_standard_error_eV": 0.27, "barrier_standard_error_is": "from the 0.27 eV by which such a contact's cells usually scatter", "chemical_potentials_against_the_elements_eV": {"Zn": -1.64, "O": -1.64, "Hf": -0.74, "Ni": -0.37, "Ga": -0.74}, "cells": [{"contact_face": "(111)", "contact_strains_percent": [0.6, 0.6], "area_angstrom2": 63.6, "formula": "Ga16Hf21Ni33O71Zn64", "electron_barrier_eV": -0.91, "hole_barrier_eV": 3.41, "interface_energy_J_per_m2": -1.45, "rough_electron_barrier_at_the_opposite_face_eV": 0.05, "depth_of_the_deepest_atom_whose_bonding_differs_from_the_bulks_angstrom": 5.1, "k_mesh": [4, 4, 1], "largest_force_eV_per_angstrom": 0.082, "relaxation_settled": true, "thickest_mixed_layer_angstrom": 1.7, "contact_atoms": 70, "contact_atoms_over_3.6_angstrom_from_the_semiconductors": 45, "structure_from_the_learned_potential": {"lattice_angstrom": [[-1.619, 8.415, 0.0], [-6.478, -5.61, 0.0], [-2.986, -1.065, 41.448]], "species": ["Ni", "Ni", "Ni", "Ni", "Ga", "Ga", "Ga", "Ga", "Ni", "Ni", "Ni", "Ni", "Hf", "O", "Hf", "O", "Hf", "Hf", "Ni", "O", "O", "O", "O", "O", "O", "Zn", "Zn", "Zn", "Zn", "Zn", "Zn", "Zn", "O", "O", "O", "O", "O", "O", "O", "Zn", "Zn", "Zn", "Zn", "Zn", "Zn", "Zn", "O", "O", "O", "O", "O", "O", "O", "Zn", "Zn", "Zn", "Zn", "Zn", "Zn", "Zn", "O", "O", "O", "O", "O", "O", "O", "Zn", "Zn", "Zn", "Zn", "Zn", "Zn", "Zn", "O", "O", "O", "O", "O", "O", "O", "Zn", "Zn", "Zn", "Zn", "Zn", "Zn", "Zn", "O", "O", "O", "O", "O", "O", "O", "Zn", "Zn", "Zn", "Zn", "Zn", "Zn", "Zn", "O", "O", "O", "O", "O", "O", "O", "Zn", "Zn", "Zn", "Zn", "Zn", "Zn", "Zn", "Zn", "Zn", "Zn", "Zn", "Zn", "O", "O", "O", "Zn", "O", "O", "O", "Zn", "O", "Zn", "Zn", "O", "Zn", "Zn", "O", "Zn", "O", "Zn", "Zn", "O", "O", "O", "Hf", "O", "Zn", "O", "O", "O", "Hf", "O", "O", "O", "Hf", "O", "Hf", "Hf", "Ni", "Ni", "Ni", "Ni", "Ni", "Ga", "Ga", "Ga", "Ga", "Ni", "Ni", "Ni", "Hf", "Hf", "Hf", "Hf", "Ni", "Ni", "Ni", "Ni", "Ga", "Ga", "Ga", "Ga", "Ni", "Ni", "Ni", "Ni", "Hf", "Hf", "Hf", "Hf", "Ni", "Ni", "Ni", "Ni", "Ga", "Ga", "Ga", "Ga", "Ni", "Ni", "Ni", "Ni", "Hf", "Hf", "Hf", "Hf"], "cartesian_positions_angstrom": [[-5.148, -3.202, -15.558], [-5.905, 0.991, -15.52], [-2.557, 3.822, -15.159], [-1.76, -0.392, -15.201], [-6.645, -1.324, -14.767], [-7.455, 2.876, -14.681], [-3.316, 1.491, -14.555], [-4.024, 5.731, -14.316], [-4.608, 3.42, -13.781], [-0.84, 1.976, -13.93], [-3.821, -0.775, -13.798], [-1.567, 6.174, -13.875], [-4.96, -3.203, -12.814], [-6.161, 3.132, -12.759], [-5.802, 1.02, -12.761], [-5.231, -1.057, -12.589], [-1.442, -0.029, -12.406], [-2.073, 3.678, -12.397], [-2.261, 6.083, -11.648], [-3.664, 3.23, -11.283], [-2.871, 0.006, -10.908], [-0.142, 0.308, -10.858], [-4.536, -2.976, -10.818], [-0.856, 3.449, -10.815], [-5.418, 0.97, -10.765], [-4.694, -0.956, -10.437], [-4.295, 4.89, -10.324], [-3.626, 1.69, -10.145], [-6.302, -3.591, -10.014], [-7.112, 1.648, -10.077], [-1.648, -1.195, -9.84], [-1.645, 4.898, -9.772], [-4.847, -0.943, -8.381], [-4.77, 4.675, -8.314], [-3.288, 1.862, -8.243], [-6.557, 1.876, -8.195], [-6.443, -3.724, -8.103], [-1.658, -0.92, -7.962], [-1.593, 4.642, -7.908], [-4.759, -2.781, -7.598], [-4.917, 2.839, -7.594], [-3.329, 0.017, -7.504], [-1.654, 2.72, -7.486], [-6.375, 0.001, -7.51], [-3.272, 5.576, -7.39], [-0.005, 0.033, -7.428], [-4.836, -2.797, -5.619], [-6.447, 0.0, -5.554], [-3.266, 0.014, -5.552], [-4.871, 2.811, -5.617], [0.005, 0.009, -5.488], [-1.629, 2.783, -5.527], [-3.247, 5.608, -5.462], [-6.455, -3.715, -4.902], [-1.596, 4.666, -4.908], [-4.852, -0.957, -4.888], [-6.465, 1.865, -4.896], [-1.638, -0.913, -4.893], [-3.268, 1.882, -4.897], [-4.881, 4.656, -4.891], [-6.478, -3.74, -2.929], [-1.619, 4.675, -2.929], [-4.858, -0.935, -2.929], [-6.478, 1.87, -2.929], [-1.619, -0.935, -2.929], [-3.239, 1.87, -2.929], [-4.858, 4.675, -2.929], [-4.858, -2.805, -2.296], [-6.478, 0.0, -2.296], [-3.239, 0.0, -2.296], [-4.858, 2.805, -2.296], [0.0, 0.0, -2.296], [-1.619, 2.805, -2.296], [-3.239, 5.61, -2.296], [-4.858, -2.805, -0.316], [-6.478, 0.0, -0.316], [-3.239, 0.0, -0.316], [-4.858, 2.805, -0.316], [0.0, 0.0, -0.316], [-1.619, 2.805, -0.316], [-3.239, 5.61, -0.316], [-6.478, -3.74, 0.316], [-1.619, 4.675, 0.316], [-4.858, -0.935, 0.316], [-6.478, 1.87, 0.316], [-1.619, -0.935, 0.316], [-3.239, 1.87, 0.316], [-4.858, 4.675, 0.316], [-6.478, -3.74, 2.296], [-1.619, 4.675, 2.296], [-4.858, -0.935, 2.296], [-6.478, 1.87, 2.296], [-1.619, -0.935, 2.296], [-3.239, 1.87, 2.296], [-4.858, 4.675, 2.296], [-4.858, -2.805, 2.929], [-6.478, 0.0, 2.929], [-3.239, 0.0, 2.929], [-4.858, 2.805, 2.929], [0.0, 0.0, 2.929], [-1.619, 2.805, 2.929], [-3.239, 5.61, 2.929], [-4.868, -2.801, 4.978], [-6.482, -0.009, 4.895], [-3.23, 0.009, 4.943], [-4.845, 2.803, 4.906], [-0.032, 0.003, 4.916], [-1.626, 2.793, 4.995], [-3.234, 5.607, 4.937], [-6.479, -3.753, 5.491], [-1.615, 4.684, 5.514], [-4.857, -0.907, 5.498], [-6.484, 1.866, 5.597], [-1.641, -0.954, 5.536], [-3.257, 1.858, 5.541], [-4.845, 4.671, 5.495], [-3.214, -0.027, 8.26], [-7.863, 2.592, 7.641], [-5.219, 2.693, 7.654], [-1.674, 2.854, 8.045], [-6.471, 0.348, 7.717], [-4.828, 4.624, 7.546], [-1.531, 4.71, 7.569], [-6.484, -3.815, 7.795], [-4.776, -2.729, 7.967], [-4.875, -0.834, 7.547], [-3.343, 1.901, 7.685], [-1.61, -0.953, 7.605], [-3.195, 5.544, 8.168], [-6.531, 1.916, 9.015], [-6.39, -3.884, 9.901], [-3.688, 1.731, 10.072], [-4.844, -2.695, 10.037], [-1.805, -1.047, 10.562], [-4.737, -0.751, 10.387], [-3.083, 5.501, 10.206], [-6.61, 1.95, 10.903], [-1.741, 2.495, 10.385], [-4.89, 4.801, 10.733], [-1.622, 4.467, 11.088], [-0.292, 0.202, 11.067], [-4.81, 2.896, 11.148], [-6.384, -0.072, 11.26], [-1.732, 1.293, 12.319], [-4.69, 4.996, 12.732], [-5.599, 0.414, 13.087], [-3.66, 1.186, 12.862], [-2.12, 3.358, 12.828], [-1.72, -0.722, 13.08], [-4.208, 3.146, 13.384], [-6.094, 2.34, 13.612], [-5.178, -1.407, 13.743], [-0.427, 1.54, 13.809], [-3.174, -1.877, 13.93], [-1.163, 5.739, 13.964], [-1.562, 7.787, 14.3], [-7.166, -1.87, 14.369], [-2.387, 5.562, 15.547], [-5.631, 2.707, 15.65], [-1.373, 1.41, 15.684], [-4.889, -1.376, 15.824], [-4.735, 5.131, 16.142], [-3.166, 3.17, 16.287], [-5.508, -3.752, 16.467], [-2.352, -0.916, 16.512], [-6.358, 0.443, 16.59], [-7.968, 2.281, 16.858], [-7.234, -1.867, 16.975], [-3.978, 0.916, 17.256], [-2.46, 5.54, 18.07], [-5.55, 2.874, 18.117], [-1.464, 1.351, 18.124], [-4.704, -1.544, 18.218], [-5.583, -3.82, 19.16], [-2.292, -0.948, 19.095], [-6.428, 0.424, 19.074], [-3.092, 3.173, 18.972], [-7.983, 2.275, 19.87], [-4.751, 5.085, 19.934], [-7.189, -1.907, 19.848], [-3.972, 0.889, 19.838], [-2.316, 5.583, 20.667], [-5.594, 2.744, 20.75], [-1.517, 1.335, 20.702], [-4.78, -1.428, 20.82], [-3.125, 3.224, 21.58], [-6.397, 0.421, 21.644], [-2.326, -0.986, 21.658], [-5.578, -3.786, 21.675], [-7.988, 2.284, 22.598], [-4.75, 5.064, 22.498], [-7.183, -1.902, 22.554], [-3.967, 0.904, 22.417], [-2.332, 5.559, 23.355], [-5.57, 2.756, 23.376], [-1.52, 1.36, 23.338], [-4.758, -1.448, 23.396], [-3.105, 3.243, 24.157], [-6.473, 0.418, 24.234], [-2.246, -0.973, 24.26], [-5.607, -3.786, 24.223], [-3.999, 0.878, 25.01], [-7.122, -1.928, 25.153], [-4.803, 5.083, 25.07], [-7.926, 2.338, 25.193]]}, "structure_relaxed_in_r2scan": {"lattice_angstrom": [[-1.619, 8.415, 0.0], [-6.478, -5.61, 0.0], [-2.872, -1.003, 41.487]], "species": ["Ni", "Ni", "Ni", "Ni", "Ga", "Ga", "Ga", "Ga", "Ni", "Ni", "Ni", "Ni", "Hf", "O", "Hf", "O", "Hf", "Hf", "Ni", "O", "O", "O", "O", "O", "O", "Zn", "Zn", "Zn", "Zn", "Zn", "Zn", "Zn", "O", "O", "O", "O", "O", "O", "O", "Zn", "Zn", "Zn", "Zn", "Zn", "Zn", "Zn", "O", "O", "O", "O", "O", "O", "O", "Zn", "Zn", "Zn", "Zn", "Zn", "Zn", "Zn", "O", "O", "O", "O", "O", "O", "O", "Zn", "Zn", "Zn", "Zn", "Zn", "Zn", "Zn", "O", "O", "O", "O", "O", "O", "O", "Zn", "Zn", "Zn", "Zn", "Zn", "Zn", "Zn", "O", "O", "O", "O", "O", "O", "O", "Zn", "Zn", "Zn", "Zn", "Zn", "Zn", "Zn", "O", "O", "O", "O", "O", "O", "O", "Zn", "Zn", "Zn", "Zn", "Zn", "Zn", "Zn", "Zn", "Zn", "Zn", "Zn", "Zn", "O", "O", "O", "Zn", "O", "O", "O", "Zn", "O", "Zn", "Zn", "O", "Zn", "Zn", "O", "Zn", "O", "Zn", "Zn", "O", "O", "O", "Hf", "O", "Zn", "O", "O", "O", "Hf", "O", "O", "O", "Hf", "O", "Hf", "Hf", "Ni", "Ni", "Ni", "Ni", "Ni", "Ga", "Ga", "Ga", "Ga", "Ni", "Ni", "Ni", "Hf", "Hf", "Hf", "Hf", "Ni", "Ni", "Ni", "Ni", "Ga", "Ga", "Ga", "Ga", "Ni", "Ni", "Ni", "Ni", "Hf", "Hf", "Hf", "Hf", "Ni", "Ni", "Ni", "Ni", "Ga", "Ga", "Ga", "Ga", "Ni", "Ni", "Ni", "Ni", "Hf", "Hf", "Hf", "Hf"], "cartesian_positions_angstrom": [[-5.277, -3.238, -15.556], [-5.983, 0.972, -15.528], [-2.591, 3.797, -15.052], [-1.839, -0.425, -15.062], [-6.711, -1.348, -14.816], [-7.572, 2.842, -14.759], [-3.372, 1.454, -14.523], [-4.097, 5.711, -14.358], [-4.526, 3.415, -13.618], [-0.888, 1.944, -13.881], [-3.894, -0.811, -13.732], [-1.647, 6.16, -13.823], [-4.971, -3.265, -12.824], [-6.15, 3.118, -12.672], [-5.841, 1.023, -12.78], [-5.332, -1.092, -12.528], [-1.448, -0.035, -12.374], [-1.9, 3.695, -12.321], [-2.284, 6.082, -11.636], [-3.58, 3.278, -11.304], [-2.907, -0.028, -10.905], [-0.22, 0.234, -10.725], [-4.542, -3.015, -10.814], [-0.818, 3.472, -10.653], [-5.401, 0.999, -10.791], [-4.755, -0.972, -10.482], [-4.301, 4.894, -10.345], [-3.599, 1.696, -10.21], [-6.282, -3.637, -9.999], [-7.063, 1.665, -10.087], [-1.674, -1.213, -9.818], [-1.678, 4.955, -9.73], [-4.849, -0.942, -8.4], [-4.771, 4.674, -8.303], [-3.275, 1.868, -8.279], [-6.544, 1.87, -8.181], [-6.434, -3.736, -8.074], [-1.66, -0.918, -7.938], [-1.599, 4.657, -7.869], [-4.759, -2.774, -7.608], [-4.896, 2.835, -7.611], [-3.335, 0.031, -7.532], [-1.644, 2.724, -7.509], [-6.368, -0.005, -7.51], [-3.285, 5.582, -7.37], [0.004, 0.02, -7.42], [-4.832, -2.794, -5.615], [-6.441, -0.001, -5.546], [-3.267, 0.02, -5.564], [-4.866, 2.81, -5.62], [0.01, 0.006, -5.473], [-1.628, 2.779, -5.532], [-3.25, 5.609, -5.438], [-6.453, -3.712, -4.91], [-1.594, 4.663, -4.915], [-4.844, -0.954, -4.892], [-6.457, 1.865, -4.901], [-1.642, -0.906, -4.898], [-3.264, 1.883, -4.902], [-4.883, 4.652, -4.894], [-6.478, -3.74, -2.929], [-1.619, 4.675, -2.929], [-4.858, -0.935, -2.929], [-6.478, 1.87, -2.929], [-1.619, -0.935, -2.929], [-3.239, 1.87, -2.929], [-4.858, 4.675, -2.929], [-4.858, -2.805, -2.296], [-6.478, 0.0, -2.296], [-3.239, 0.0, -2.296], [-4.858, 2.805, -2.296], [0.0, 0.0, -2.296], [-1.619, 2.805, -2.296], [-3.239, 5.61, -2.296], [-4.858, -2.805, -0.316], [-6.478, 0.0, -0.316], [-3.239, 0.0, -0.316], [-4.858, 2.805, -0.316], [0.0, 0.0, -0.316], [-1.619, 2.805, -0.316], [-3.239, 5.61, -0.316], [-6.478, -3.74, 0.316], [-1.619, 4.675, 0.316], [-4.858, -0.935, 0.316], [-6.478, 1.87, 0.316], [-1.619, -0.935, 0.316], [-3.239, 1.87, 0.316], [-4.858, 4.675, 0.316], [-6.478, -3.74, 2.296], [-1.619, 4.675, 2.296], [-4.858, -0.935, 2.296], [-6.478, 1.87, 2.296], [-1.619, -0.935, 2.296], [-3.239, 1.87, 2.296], [-4.858, 4.675, 2.296], [-4.858, -2.805, 2.929], [-6.478, 0.0, 2.929], [-3.239, 0.0, 2.929], [-4.858, 2.805, 2.929], [0.0, 0.0, 2.929], [-1.619, 2.805, 2.929], [-3.239, 5.61, 2.929], [-4.876, -2.807, 4.969], [-6.503, 0.019, 4.905], [-3.249, 0.003, 4.915], [-4.889, 2.811, 4.89], [-0.071, 0.015, 4.924], [-1.598, 2.824, 4.94], [-3.238, 5.612, 4.943], [-6.491, -3.742, 5.54], [-1.622, 4.686, 5.566], [-4.878, -0.904, 5.492], [-6.512, 1.88, 5.64], [-1.68, -0.951, 5.578], [-3.244, 1.886, 5.454], [-4.849, 4.672, 5.524], [-3.307, 0.111, 8.277], [-7.941, 2.58, 7.658], [-5.151, 2.688, 7.722], [-1.728, 2.806, 8.194], [-6.467, 0.233, 7.879], [-4.832, 4.638, 7.555], [-1.551, 4.67, 7.607], [-6.51, -3.82, 7.784], [-4.793, -2.734, 8.023], [-4.891, -0.868, 7.501], [-3.309, 1.975, 7.43], [-1.693, -0.941, 7.638], [-3.201, 5.564, 8.253], [-6.578, 1.902, 8.962], [-6.357, -4.0, 9.943], [-3.812, 1.611, 10.149], [-4.822, -2.845, 10.037], [-1.904, -1.286, 10.923], [-4.395, -0.917, 10.657], [-2.987, 5.356, 10.256], [-6.627, 1.833, 10.889], [-1.651, 2.437, 10.415], [-4.846, 4.731, 10.803], [-1.495, 4.384, 11.13], [-0.297, 0.067, 11.078], [-4.856, 2.819, 11.244], [-6.261, -0.153, 11.266], [-1.673, 1.201, 12.337], [-4.643, 4.914, 12.812], [-5.55, 0.351, 13.093], [-3.604, 1.108, 12.888], [-2.06, 3.28, 12.86], [-1.6, -0.789, 13.203], [-4.14, 3.072, 13.428], [-6.009, 2.256, 13.707], [-5.131, -1.457, 13.796], [-0.363, 1.483, 13.81], [-3.12, -1.922, 13.952], [-1.101, 5.678, 13.988], [-1.468, 7.729, 14.365], [-7.093, -1.941, 14.383], [-2.328, 5.484, 15.594], [-5.531, 2.673, 15.736], [-1.31, 1.352, 15.755], [-4.796, -1.403, 15.895], [-4.666, 5.096, 16.18], [-3.072, 3.141, 16.344], [-5.418, -3.783, 16.548], [-2.26, -0.946, 16.546], [-6.283, 0.401, 16.69], [-7.866, 2.281, 16.908], [-7.122, -1.93, 16.969], [-3.889, 0.888, 17.2], [-2.351, 5.523, 18.094], [-5.477, 2.816, 18.184], [-1.42, 1.329, 18.172], [-4.634, -1.541, 18.27], [-5.521, -3.82, 19.174], [-2.233, -0.99, 19.154], [-6.326, 0.441, 19.198], [-3.034, 3.19, 19.039], [-7.918, 2.264, 19.912], [-4.685, 5.073, 19.987], [-7.111, -1.904, 19.887], [-3.891, 0.88, 19.888], [-2.24, 5.552, 20.705], [-5.535, 2.711, 20.813], [-1.442, 1.308, 20.773], [-4.719, -1.428, 20.877], [-3.053, 3.208, 21.624], [-6.336, 0.422, 21.735], [-2.242, -1.014, 21.706], [-5.516, -3.806, 21.708], [-7.935, 2.29, 22.687], [-4.685, 5.022, 22.546], [-7.115, -1.929, 22.593], [-3.858, 0.868, 22.495], [-2.294, 5.541, 23.411], [-5.535, 2.756, 23.461], [-1.453, 1.367, 23.417], [-4.705, -1.448, 23.458], [-3.084, 3.237, 24.179], [-6.481, 0.454, 24.299], [-2.169, -0.925, 24.252], [-5.538, -3.75, 24.257], [-4.007, 0.882, 25.083], [-7.081, -1.903, 25.253], [-4.765, 5.116, 25.142], [-7.876, 2.381, 25.369]]}}], "notes_on_the_results": {"notes": ["in cell 1 one or more of the contact's atoms have at least four O neighbours, as in their oxide, which the mixed layer's thickness can miss; the barrier is that of this reacted interface", "in cell 1 the two interfaces together hold much more O than the semiconductor's formula gives, as the search could add and remove atoms; a real contact with less O to draw on could have another barrier", "at electron barriers under 0.37 eV the Fermi level is inside r²SCAN's own conduction band, whose electrons may hold the barrier up", "in its cell the two crystals have mixed, so the interface isn't abrupt: the barrier there is that of the mixed layer found, and not of the contact's own crystal and face, and the interface energy includes the heat of that reaction, as far as this thin cell and short search let it go", "the search could add or remove atoms at the chemical potentials given, as if from a reservoir, and the interface energy includes what that gained; had the two crystals been their only source, with pure elements left over, the same cells would give 0.88 J/m², or less if those elements reacted in turn"]}, "run_times": ["structure search with the learned potential PET-MAD (205 atoms): 1,137 s on 16 vCPUs (AMD EPYC).", "r²SCAN relaxation in our DFT code (205 atoms): 1,131 s on 16 vCPUs (AMD EPYC).", "r²SCAN single point in our DFT code (205 atoms): 669 s on 60 vCPUs (Intel Xeon)."]}